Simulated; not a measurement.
{"formula": "GaF2", "space_group": "C2/c", "property": "elastic stiffness", "method": {"name": "r²SCAN, from the stresses under strains of about 1% with the atoms relaxed, at 0 K", "program": "dft", "known_error": "In our tests of r²SCAN on semiconductors and insulators without moments, the bulk modulus was typically 6% from the measured one (167 crystals), and the shear modulus 4%, mostly too high (57)."}, "notes": ["The constants are the independent ones, in Voigt's notation, with x along a and y in the plane of a and b.", "The first three moduli are a polycrystal's, as Hill's means of Reuss's and Voigt's bounds, and they give the sound speeds and the Debye temperature. The hydrostatic bulk modulus is a single crystal's, in the limit of zero pressure. The minimum conductivity is Cahill's estimate of what vibrations alone would carry in the same solid fully disordered, at high temperature, and isn't the crystal's.", "An elastically stable crystal can still have unstable vibrations.", "The remaining notes are on the crystal's structure and ground state.", "The gap of a halide in r²SCAN is typically 25 to 35% too narrow, by our tests."], "structure": {"cell": {"a": 12.691, "b": 4.897, "c": 5.381, "beta": 106.69}, "sites": [["Ga", "4c", 0.25, 0.25, 0], ["Ga", "4e", 0, 0.2469, 0.25], ["F", "8f", 0.1085, 0.1079, 0.9306], ["F", "8f", 0.2063, 0.4526, 0.681]], "relaxed_in": "r²SCAN", "starting_structure": "a calculated one from the Alexandria database"}, "values": {"bulk_modulus_GPa": 39.7, "shear_modulus_GPa": 26.9, "young_modulus_GPa": 65.8, "poisson_ratio": 0.22, "elastically_stable": true, "elastic_constants_GPa": {"C11": 73.3, "C12": 16.4, "C13": 25.2, "C22": 70.6, "C23": 29.0, "C33": 74.0, "C44": 47.2, "C55": 24.6, "C66": 26.5, "C15": 8.6, "C25": -1.5, "C35": -12.8, "C46": -5.5}, "density_g_per_cm3": 4.47, "hydrostatic_bulk_modulus_GPa": 39.5, "bulk_modulus_bounds_GPa": [39.5, 39.9], "shear_modulus_bounds_GPa": [24.3, 29.5], "universal_anisotropy_index": 1.1, "bulk_over_shear_modulus": 1.48, "young_moduli_along_x_y_z_GPa": [56.9, 58.3, 48.1], "linear_compressibilities_along_x_y_z_per_TPa": [9.05, 9.21, 7.0], "longitudinal_sound_speed_km_per_s": 4.11, "transverse_sound_speed_km_per_s": 2.45, "mean_sound_speed_km_per_s": 2.72, "debye_temperature_K": 341, "minimum_lattice_thermal_conductivity_W_per_m_K": 0.89}, "ground_state": {"method": "r²SCAN", "program": "dft", "energy_above_hull_meV_per_atom": 96, "magnetic_order": "none"}, "run_times": {"this_property": ["r²SCAN relaxation in a fixed cell for the elastic constants, 9 runs (12 atoms, 120 k-points): from 6 s (1 step) to 17 s (6 steps) on 16 vCPUs, summing to 99 s."]}}